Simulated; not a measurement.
{"fragment": "hfac", "formula": "C5HO2F6", "covered_by": "F*, 15 in the cell, or 8.2 a nm²", "abbreviations": {"hfac": "hexafluoroacetylacetonate, C5HO2F6"}, "face": "θ-CuAl₂(001)", "about": "Part of a network of reactions for the thermal atomic layer deposition of CuAl2 on itself. The slab was cut from the crystal at rev-vdW-DF2's lattice (a = 6.044, c = 4.870 Å), and is 7.1 Å thick, with its lowest 55% of atoms held and Al outermost. In rev-vdW-DF2 it had the lowest surface energy of 29 endings of 9 low-index faces that aren't polar, each in its smallest cell, at chemical potentials midway between those of the film's equilibria with its two neighbouring solids. In rev-vdW-DF2's tests of this slab with Cl, CO and an adatom, a finer k-mesh than the energies' moved an energy of adsorption by up to 0.07 eV (5.8%), a wider cell (where the site was the same) by 0.02 eV (1.8%), and more held layers by 0.10 eV (8.0%), where the percentages are of those energies' mean size. The film is taken to be this form of the crystal, though it may grow in another, or be amorphous.", "method": "Plane-wave PAW DFT in our DFT code. rev-vdW-DF2 made the structures and vibrations, from starts that learned potentials proposed, and r²SCAN+rVV10, optB88-vdW and RPBE are single points on those structures. optB88-vdW is close kin to rev-vdW-DF2, so their agreement shows little. RPBE has no dispersion, so it binds large fragments too weakly, to the slab and to each other. A star marks what is adsorbed. Energies are electronic, with no zero-point energy unless they say so. PET-MAD ran with D3 dispersion. The slab is Al80Cu30, with its lowest 60 atoms held, in a cell of 1.83 nm² by 25 Å, with a dipole correction. Its k-mesh is 2×2 shifted for structures and 3×3 for energies, which are extrapolated from a Gaussian smearing of 0.2 eV. Each energy had a search for lower electronic states. rev-vdW-DF2's also tested for a magnet, and the other methods have spin only where it found one. In a bond or a structure the slab's atoms are marked (s) and the layer's (l), and z is from the slab's highest atom under the layer alone. Atoms count as bonded within 1.22 times the sum of their covalent radii plus 0.1 Å, and hollows of different stacking aren't told apart. Wavenumbers are with the slab held still, so by the reduced mass the stretch of a bond to one of its atoms is too low, by up to about half where that atom is much the lighter. The layer is held still too, so the stretch of a heavy atom's bond to one of its light atoms can be several times too low. The layer's copies are spectators, and whatever the equation names is added to them. Every structure has that same count, which stay whole on the slab but are arranged anew, and its energy is taken against the layer alone, as its own search arranged it, which needn't be the lowest way. What is added can squeeze the spectators into the rest of a small cell, which can cost more than on a wide face at this coverage. Only a metal atom that is added, bare or in a complex, may bond to spectators, and not if one of its ligands is their like. Any other bond to one counts as another species, and so as another step. Whether such a layer would form, or last at a process's temperature, isn't tested here.", "the_layer_alone_in_rev-vdW-DF2": {"copies_by_their_bonds": {"F to 2 Al": 11, "F to 1 Al": 4}, "it_rebuilds_the_face": "It moves atoms of the slab by up to about 1.6 Å."}, "known_errors": ["Against 9 binding energies of H, O and small molecules on Ru, Rh and Ir, derived from measurements, the mean absolute error was 0.33 eV (29% of the mean size) in rev-vdW-DF2, 0.49 (43%) in r²SCAN+rVV10, 0.33 (29%) in optB88-vdW and 0.29 (25%) in RPBE. In rev-vdW-DF2, all of them were too strong. RPBE's error is mostly that of NH₃ and two alkanes, which it binds too weakly or not at all. In rev-vdW-DF2, 7 differences between them of over 0.2 eV (0.61 on average) were 25% off, and 100% had the right sign. So rev-vdW-DF2 missed our pass mark (0.2 eV and 25%, with differences under 50% off and 85% right in sign). Trends between faces are barely tested. No measured case had a halogen, a precursor or a large ligand, or was on Mo or a compound.", "That check is of clean faces. Among spectators only two values were checked, water's binding among O on Ru and CO's barrier to burning among O on Rh (with 0.44 of a layer, against the measured 0.5), and the mean absolute error was 0.18 eV (20% of the mean size) in rev-vdW-DF2, 0.33 (37%) in r²SCAN+rVV10, 0.18 (21%) in optB88-vdW and 0.27 (30%) in RPBE. These are too few for a pass.", "A lower arrangement may exist. A fragment that is no step's reactant has seldom had such a start.", "Of 161 random states and tops on covered faces, a search twice as long from another seed found one lower by over 0.1 eV for 29 (18%), by 1.12 eV at most, and only a higher one for 25. It found one for 1 of the 2 that had none.", "In 14 random cases with no spin in the narrower cells, VASP's r²SCAN+rVV10 gave the saddles' heights over their two ends within 0.008 eV of this program's on average (1.0% of their mean size), and 0.04 eV at worst."], "search": "The learned potential PET-MAD relaxed 122 starts, and then 64 changes to the lowest. Some were set aside, as one of the slab's atoms left its site (21 starts); it broke up (19 starts). Another learned potential relaxed the lowest again. DFT relaxed 4 of the proposed structures.", "reaction": "2 H2O(g) + 5 CH4(g) + 6 HF(g) → hfac* + 14.5 H2(g)", "its_energy_eV": {"covered": {"rev-vdW-DF2": 6.78, "r²SCAN+rVV10": 6.95, "optB88-vdW": 6.25, "RPBE": 10.32, "range": "4.07 eV, 54% of their mean size (0.70 eV without RPBE)", "signs": "agree"}, "clean": {"rev-vdW-DF2": 6.24, "r²SCAN+rVV10": 6.94, "optB88-vdW": 5.64, "RPBE": 9.39}}, "rise_from_the_clean_face_eV": {"rev-vdW-DF2": 0.54, "r²SCAN+rVV10": 0.0, "optB88-vdW": 0.61, "RPBE": 0.93, "range": "0.93 eV, 179% of their mean size (0.61 eV without RPBE)", "signs": "too near zero to tell"}, "in_rev-vdW-DF2": {"bonded": "O to 1 Al; C to 1 Al; O to 2 Al", "bonded_on_the_clean_face": "O to 2 Al (×2); C to 1 Al (×2); C to 2 Al", "bonds_to_the_slab_Å": {"O1–Al(s)": [1.81], "C5–Al(s)": [2.05], "O6–Al(s)": [1.86, 1.92]}, "own_bonds_Å": {"O1–C2": 1.32, "C2–C3": 1.36, "C3–C5": 1.49, "C5–O6": 1.53, "C5–C7": 1.52, "C7–F8": 1.35, "C7–F9": 1.41, "C7–F10": 1.33, "C2–C11": 1.53, "C11–F12": 1.38, "C11–F13": 1.34, "C11–F14": 1.34}, "bader_charge_e": "not given, as its basins were doubtful", "work_function_eV": {"the_layer_alone": 5.08, "with_it": 5.1}, "to_the_nearest_spectators_Å": ["O1–F(l) 2.61", "O1–F(l) 2.67", "F12–F(l) 2.74"], "structure_Å": "O1 0.00 0.00 0.73; C2 -0.49 -0.97 1.50; C3 -0.03 -2.24 1.56; H4 -0.51 -2.92 2.28; C5 1.19 -2.72 0.86; O6 0.91 -4.00 0.09; C7 2.22 -3.15 1.89; F8 1.72 -3.92 2.89; F9 3.20 -3.96 1.28; F10 2.85 -2.11 2.44; C11 -1.69 -0.55 2.34; F12 -2.82 -0.48 1.55; F13 -1.52 0.66 2.88; F14 -1.97 -1.42 3.33; Al(s) -0.47 0.75 -0.85; Al(s) 1.74 -1.58 -0.75; Al(s) -0.38 -3.73 -1.23; Al(s) 2.43 -4.56 -0.94; F(l) 2.48 -0.06 -0.05; F(l) -2.05 1.44 -0.18; F(l) -3.17 -2.73 0.03"}, "doubts": ["Some of these results are doubtful; see the notes after them."], "notes_on_the_results": {"doubts": ["hfac*, with the layer, moves an atom of the slab by about 1.81 Å, so it doesn't simply lie on the face as that was cut.", "In rev-vdW-DF2 1 of 4 starts of hfac* didn't stay as they were. The lowest of those moved an atom of the surface by 2.2 Å, 0.39 eV above the given state.", "hfac* on the clean face moves an atom of the slab by 0.89 Å, so it doesn't simply lie on the face as that was cut."]}, "run_times": ["a search for a fragment's layers with the learned potential PET-MAD (145 atoms): 4,170 s on 16 vCPUs (AMD EPYC).", "anneals by molecular dynamics, and relaxations with a learned potential, and not DFT (125 atoms): 111 s on one shared H100.", "relaxations with a learned potential, and not DFT, 2 runs (125 to 139 atoms): 2 s each on one shared H100.", "rev-vdW-DF2 relaxation of a slab in our DFT code, 9 runs (125 to 139 atoms): 80 to 578 s each on 16 vCPUs (AMD EPYC, Intel Xeon).", "rev-vdW-DF2 single point on a slab in our DFT code, with a search for lower electronic states, 6 runs (125 to 139 atoms): 38 to 648 s each on 16 vCPUs (AMD EPYC, Intel Xeon).", "a search for a fragment's poses with the learned potential PET-MAD (124 atoms): 1,417 s on 16 vCPUs (AMD EPYC).", "a search for a fragment's poses among spectators with the learned potential PET-MAD (139 atoms): 2,015 s on 16 vCPUs (Intel Xeon).", "r²SCAN+rVV10 single point on a slab in our DFT code, with a search for lower electronic states, 3 runs (125 to 139 atoms): 164 to 423 s each on 16 vCPUs (AMD EPYC, Intel Xeon).", "optB88-vdW single point on a slab in our DFT code, with a search for lower electronic states, 3 runs (125 to 139 atoms): 72 to 135 s each on 16 vCPUs (AMD EPYC, Intel Xeon).", "RPBE single point on a slab in our DFT code, with a search for lower electronic states, 3 runs (125 to 139 atoms): 100 to 296 s each on 16 vCPUs (AMD EPYC, Intel Xeon).", "rev-vdW-DF2 force constants of an adsorbate by finite differences in our DFT code, 3 runs (139 atoms): 576 to 1,598 s each on 16 vCPUs (AMD EPYC, Intel Xeon)."]}